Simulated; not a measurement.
{"material": "amorphous SiO₂/largely crystalline HfO₂ with an oxide layer of 75% Be and 25% In", "family": "dipole layers between amorphous silica and largely crystalline hafnia", "design": {"dopant": "In", "codopant": "Be", "share": 75}, "added_cations_1e14_per_cm2": {"Be": 5.44, "In": 1.81}, "method": "Learned potentials made this structure. NEP89 quenched the two films, and PET-MAD relaxed them, and then, with every mass set to 25 u, melted the middle of the stack at 5000 K, held it at 3200 K for 4.5 ps, cooled it to 1400 K in 9 ps and then to 100 K, and relaxed it. r²SCAN at 500 eV (PAW, Γ point, dipole correction) then relaxed it for up to 12 steps, towards 0.12 eV/Å. Atoms tagged 0 stayed where the potentials put them, and those tagged 2 moved as one body. The undoped stacks' and crystalline oxides' values were calculated beforehand in the DFT code, with the same PAW files. A threshold shift is the vacuum step of a blank, which is the same stack with a layer of HfO₂, less this stack's.", "check_against_measurements": "This method missed its check: for six elements, differences between mean shifts were 0.32 V off, where 0.25 was allowed and predicting no change gives 0.44. That supports a large change's direction, and not its size. The other quantities are unchecked. No measured shift was compared for Be. No measured shift was compared for In.", "limits": "There is no silicon channel, gate metal or fixed charge, and the layer was put at the interface by hand. The potentials have no explicit long-range electrostatics. PET-MAD's energies favour large dipoles more than r²SCAN's do, so it probably exaggerates differences between layers. The slab's free faces can set its gap. The melt's height is fixed by an assumed volume for each oxide, which the added thickness mostly repeats.", "note": "This is one small glass. Its step scatters from glass to glass by 0.6 to 1.2 V, depending on the layer, so only the mean of many is a prediction. A state's shares are as the DFT code divides it among the atoms, and another division would give other shares.", "zero_of_the_shifts": "The blank only adds HfO₂ to HfO₂, which should shift nothing, yet its vacuum step lies 0.26 ± 0.05 V from that of the stack with no layer, for an unknown cause. So the zero of these shifts is unsure by about that much, and those from the blank were mostly more negative than the measured ones.", "threshold_shift_of_all_cells_V": {"mean": 0.143, "standard_error": 0.076, "cells": 128, "mean_from_the_stack_with_no_layer": 0.407}, "r2SCAN": {"vacuum_step_hafnia_less_silica_eV": -1.035, "slab_gap_eV": 4.053, "highest_filled_state_shares": {"O": 0.95, "Si": 0.0, "Hf": 0.03, "Be": 0.01, "In": 0.0}, "lowest_empty_state_shares": {"O": 0.54, "Si": 0.06, "Hf": 0.03, "Be": 0.01, "In": 0.36}, "threshold_shift_V": 0.239, "largest_force_left_eV_per_angstrom": 0.501, "dopants": {"Be": {"effective_coordination_number": 3.25, "oxygen_bond_angstrom": 1.608, "share_of_its_oxygens_on_Si": 0.31, "share_of_its_oxygens_on_Hf": 0.69}, "In": {"effective_coordination_number": 4.48, "oxygen_bond_angstrom": 2.083, "share_of_its_oxygens_on_Si": 0.56, "share_of_its_oxygens_on_Hf": 0.22}}, "Si_O_Si_bridges": 44, "oxygens_on_one_Si": 8, "O_O_bonds": 0}, "structure_from_the_learned_potentials": {"cell_angstrom": [10.5, 10.5, 28.0], "elements": "O Si O O Si O O O Si O O O Si Si O O Si O O Si Si Si O O O O O O O Si Si O O Si O Si Si O Si O O O O O O O Si O O Si O Si O Si O Si O O O Si O O O Si O O Si Si O O O O O O Hf O O Hf O Hf O Hf O O Hf O O O O O O Hf O O Hf Hf O O Hf O Hf O O O O O O Hf Hf Hf O Hf O Hf Hf O Hf O O O O Hf O O O Hf Hf O O Hf O O O Hf O O Hf O O O Hf O O O O O O O Be In Be Be Be O Be O In Be O O O", "tags": "11101001111001111000000001101101110011010000100011111010011010010000101122212222121121212211212111112211211111222112112211221221122212111222122111111111111111111", "positions_angstrom": [[0.653, 9.135, 11.772], [10.248, 10.399, 11.264], [5.959, 6.119, 9.182], [5.727, 4.44, 7.38], [5.944, 8.057, 11.186], [9.86, 3.636, 5.98], [4.069, 10.345, 7.718], [7.385, 7.796, 10.423], [0.651, 1.858, 13.197], [6.836, 3.73, 9.669], [5.688, 6.965, 12.33], [3.89, 1.062, 5.376], [5.192, 7.603, 6.164], [6.036, 0.666, 12.118], [1.052, 5.049, 10.406], [3.255, 5.748, 9.192], [1.681, 6.142, 9.363], [2.062, 2.992, 5.729], [9.553, 6.292, 6.138], [6.739, 4.906, 8.537], [4.602, 10.347, 6.173], [10.162, 10.208, 6.606], [0.714, 2.523, 7.916], [4.682, 3.587, 5.292], [3.867, 2.398, 7.634], [8.956, 9.37, 14.629], [2.057, 1.341, 12.52], [0.279, 1.008, 5.808], [8.736, 2.035, 9.202], [8.389, 8.603, 9.456], [3.622, 2.554, 6.015], [1.75, 7.643, 10.024], [4.576, 1.327, 11.925], [5.757, 10.377, 14.966], [6.201, 0.14, 6.341], [4.479, 6.776, 9.008], [2.116, 8.512, 11.332], [0.439, 1.083, 10.352], [4.22, 1.172, 8.66], [3.145, 1.386, 9.846], [7.399, 4.626, 5.404], [4.439, 8.884, 5.466], [8.222, 4.952, 7.851], [5.248, 6.187, 5.369], [5.82, 1.377, 9.094], [1.017, 6.368, 7.845], [5.783, 4.693, 5.787], [9.318, 7.638, 8.474], [5.788, 8.868, 14.536], [1.132, 4.811, 12.091], [2.512, 7.678, 12.65], [3.139, 0.882, 11.402], [3.053, 9.785, 11.171], [8.778, 4.847, 6.304], [6.026, 9.619, 11.649], [7.301, 9.563, 6.843], [8.658, 9.953, 6.065], [4.314, 6.677, 15.173], [1.968, 8.028, 16.717], [10.303, 7.266, 7.229], [7.141, 1.542, 11.288], [10.142, 0.188, 8.16], [4.367, 7.405, 7.534], [7.154, 2.138, 9.762], [7.586, 9.566, 8.446], [0.325, 8.695, 6.575], [10.347, 1.604, 8.927], [0.586, 2.57, 6.3], [0.17, 5.943, 12.703], [6.732, 8.081, 6.441], [9.082, 9.66, 10.483], [4.64, 7.926, 10.15], [8.895, 9.484, 20.694], [5.396, 6.761, 20.893], [1.896, 8.235, 22.279], [0.099, 8.148, 18.51], [3.637, 1.84, 22.703], [0.142, 0.399, 21.173], [5.389, 4.232, 20.696], [0.142, 5.648, 21.18], [8.81, 5.521, 17.047], [5.398, 8.235, 22.283], [3.612, 5.402, 19.0], [3.645, 2.863, 18.855], [7.143, 0.397, 21.18], [2.679, 4.825, 12.575], [7.141, 1.837, 22.708], [1.94, 5.48, 17.037], [0.146, 9.53, 22.646], [1.893, 6.761, 20.891], [5.448, 5.476, 17.263], [8.978, 4.046, 18.553], [1.892, 1.511, 20.887], [9.193, 2.817, 16.85], [8.89, 2.984, 22.284], [1.882, 9.237, 18.568], [3.768, 0.153, 18.862], [7.213, 5.357, 19.111], [7.228, 2.382, 16.41], [3.615, 8.114, 18.718], [1.89, 2.983, 22.28], [7.149, 9.531, 22.656], [0.142, 5.413, 18.961], [9.998, 0.696, 12.673], [3.645, 7.091, 22.703], [7.274, 6.741, 15.359], [7.203, 2.979, 18.382], [5.374, 3.976, 18.586], [0.237, 1.548, 17.212], [3.726, 6.673, 17.2], [0.142, 1.836, 22.704], [3.643, 5.648, 21.178], [8.894, 6.762, 20.892], [3.607, 1.467, 17.253], [1.959, 4.035, 18.564], [8.892, 1.514, 20.89], [0.263, 6.621, 17.184], [0.209, 0.176, 19.029], [3.648, 9.533, 22.654], [0.147, 7.089, 22.707], [0.224, 2.875, 18.797], [8.855, 9.469, 18.584], [5.401, 9.482, 20.698], [5.393, 1.51, 20.894], [9.293, 0.154, 16.964], [8.896, 8.235, 22.28], [7.142, 5.646, 21.181], [7.134, 8.078, 19.068], [0.467, 3.354, 12.6], [3.642, 0.397, 21.177], [7.133, 4.279, 22.657], [1.899, 9.482, 20.693], [1.853, 0.029, 16.947], [5.39, 2.985, 22.282], [7.084, 0.082, 18.986], [1.997, 2.649, 16.941], [5.488, 9.258, 18.659], [8.884, 4.234, 20.699], [7.147, 7.087, 22.708], [1.89, 4.232, 20.697], [7.101, 6.744, 17.574], [0.135, 4.279, 22.653], [3.638, 4.282, 22.654], [7.318, 3.915, 15.259], [5.491, 8.01, 17.019], [1.046, 9.448, 14.545], [8.327, 8.397, 16.882], [0.319, 1.456, 14.76], [5.73, 7.53, 15.24], [3.982, 6.27, 13.182], [7.851, 5.285, 15.492], [1.748, 9.36, 15.864], [10.226, 10.333, 14.347], [5.233, 2.64, 16.903], [8.659, 7.885, 15.342], [10.034, 7.025, 15.362], [0.589, 7.632, 13.681], [8.34, 9.93, 15.948], [6.23, 0.827, 13.718], [6.988, 0.316, 16.01], [4.415, 0.3, 15.799]]}, "structure_after_r2SCAN": {"cell_angstrom": [10.5, 10.5, 28.0], "elements": "O Si O O Si O O O Si O O O Si Si O O Si O O Si Si Si O O O O O O O Si Si O O Si O Si Si O Si O O O O O O O Si O O Si O Si O Si O Si O O O Si O O O Si O O Si Si O O O O O O Hf O O Hf O Hf O Hf O O Hf O O O O O O Hf O O Hf Hf O O Hf O Hf O O O O O O Hf Hf Hf O Hf O Hf Hf O Hf O O O O Hf O O O Hf Hf O O Hf O O O Hf O O Hf O O O Hf O O O O O O O Be In Be Be Be O Be O In Be O O O", "tags": "11101001111001111000000001101101110011010000100011111010011010010000101122212222121121212211212111112211211111222112112211221221122212111222122111111111111111111", "positions_angstrom": [[0.801, 9.195, 11.659], [10.327, 10.43, 11.229], [5.983, 6.15, 9.15], [5.727, 4.44, 7.38], [6.022, 8.1, 11.255], [9.86, 3.636, 5.98], [4.069, 10.345, 7.718], [7.418, 7.815, 10.443], [0.755, 1.985, 13.089], [6.826, 3.734, 9.667], [5.848, 7.122, 12.557], [3.89, 1.062, 5.376], [5.192, 7.603, 6.164], [6.095, 0.73, 12.09], [1.054, 5.151, 10.363], [3.279, 5.725, 9.163], [1.722, 6.192, 9.323], [2.062, 2.992, 5.729], [9.553, 6.292, 6.138], [6.739, 4.906, 8.537], [4.602, 10.347, 6.173], [10.162, 10.208, 6.606], [0.714, 2.523, 7.916], [4.682, 3.587, 5.292], [3.867, 2.398, 7.634], [9.419, 9.366, 14.366], [2.166, 1.495, 12.428], [0.279, 1.008, 5.808], [8.742, 2.047, 9.164], [8.42, 8.625, 9.461], [3.622, 2.554, 6.015], [1.897, 7.728, 9.895], [4.67, 1.441, 11.846], [6.255, 10.411, 14.958], [6.201, 0.14, 6.341], [4.479, 6.776, 9.008], [2.283, 8.584, 11.209], [0.5, 1.104, 10.308], [4.22, 1.172, 8.66], [3.148, 1.47, 9.813], [7.399, 4.626, 5.404], [4.439, 8.884, 5.466], [8.222, 4.952, 7.851], [5.248, 6.187, 5.369], [5.828, 1.373, 9.085], [1.017, 6.368, 7.845], [5.783, 4.693, 5.787], [9.318, 7.638, 8.474], [6.34, 8.955, 14.407], [1.163, 4.919, 12.029], [2.673, 7.723, 12.505], [3.231, 0.976, 11.353], [3.198, 9.877, 11.107], [8.778, 4.847, 6.304], [6.048, 9.68, 11.62], [7.301, 9.563, 6.843], [8.658, 9.953, 6.065], [4.721, 6.818, 14.941], [2.369, 8.196, 16.521], [10.303, 7.266, 7.229], [7.225, 1.552, 11.252], [10.142, 0.188, 8.16], [4.367, 7.405, 7.534], [7.168, 2.144, 9.731], [7.586, 9.566, 8.446], [0.325, 8.695, 6.575], [10.347, 1.604, 8.927], [0.586, 2.57, 6.3], [0.287, 6.096, 12.657], [6.732, 8.081, 6.441], [9.128, 9.671, 10.502], [4.675, 7.817, 10.281], [9.348, 9.741, 20.48], [5.849, 7.018, 20.679], [2.35, 8.492, 22.064], [0.513, 8.358, 18.325], [4.091, 2.096, 22.488], [0.596, 0.656, 20.958], [5.842, 4.489, 20.482], [0.596, 5.905, 20.965], [9.201, 5.648, 16.83], [5.851, 8.492, 22.069], [4.062, 5.642, 18.783], [4.076, 3.089, 18.668], [7.597, 0.654, 20.966], [2.73, 4.843, 12.477], [7.595, 2.094, 22.494], [2.37, 5.658, 16.824], [0.599, 9.787, 22.432], [2.347, 7.018, 20.677], [5.868, 5.639, 17.006], [9.391, 4.239, 18.36], [2.346, 1.768, 20.672], [9.57, 2.881, 16.745], [9.343, 3.241, 22.069], [2.297, 9.445, 18.39], [4.182, 0.408, 18.752], [7.628, 5.609, 18.898], [7.63, 2.552, 16.215], [3.991, 8.359, 18.533], [2.343, 3.24, 22.066], [7.602, 9.788, 22.442], [0.57, 5.638, 18.755], [10.146, 0.783, 12.61], [4.098, 7.348, 22.488], [7.72, 6.825, 15.021], [7.598, 3.216, 18.188], [5.802, 4.209, 18.38], [0.67, 1.714, 17.046], [4.175, 6.902, 17.003], [0.595, 2.093, 22.49], [4.097, 5.905, 20.963], [9.348, 7.018, 20.678], [4.043, 1.675, 17.137], [2.382, 4.247, 18.356], [9.346, 1.771, 20.676], [0.711, 6.811, 17.019], [0.653, 0.423, 18.828], [4.101, 9.79, 22.44], [0.6, 7.346, 22.493], [0.662, 3.116, 18.608], [9.263, 9.63, 18.368], [5.854, 9.739, 20.483], [5.847, 1.767, 20.68], [9.908, 0.146, 16.691], [9.35, 8.492, 22.066], [7.596, 5.903, 20.967], [7.593, 8.324, 18.828], [0.488, 3.46, 12.492], [4.096, 0.654, 20.962], [7.586, 4.536, 22.443], [2.353, 9.739, 20.479], [2.349, 0.215, 16.745], [5.843, 3.242, 22.068], [7.54, 0.338, 18.723], [2.42, 2.82, 16.762], [5.9, 9.544, 18.42], [9.337, 4.491, 20.485], [7.601, 7.344, 22.494], [2.343, 4.489, 20.483], [7.476, 6.95, 17.332], [0.589, 4.536, 22.439], [4.092, 4.539, 22.44], [7.82, 4.034, 15.038], [5.867, 8.163, 16.965], [1.477, 9.626, 14.382], [8.709, 8.542, 16.628], [0.579, 1.587, 14.657], [6.208, 7.46, 14.393], [4.006, 6.249, 13.142], [8.336, 5.411, 15.297], [2.175, 9.53, 15.696], [10.64, 10.453, 14.277], [5.642, 2.829, 16.692], [9.007, 7.917, 15.139], [10.416, 7.114, 15.23], [0.742, 7.871, 13.53], [8.87, 9.981, 15.727], [6.262, 0.939, 13.676], [7.626, 0.494, 15.712], [5.109, 0.191, 16.118]]}, "run_times": ["melt and quench of 2 cells with the learned potential PET-MAD, 64 runs (161 atoms): 4,097 to 6,039 s each on 4 vCPUs (AMD EPYC).", "r²SCAN relaxation, 128 runs (161 atoms): 120 to 942 s each on 16 vCPUs (AMD EPYC, Intel Xeon).", "HSE06 single point, 4 runs (161 atoms): 430 to 622 s each on 16 vCPUs (AMD EPYC)."]}